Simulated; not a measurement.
{"formula": "Ba2Ga2Sn3", "space_group": "C2/m", "property": "Mössbauer parameters", "of": {"nucleus": "119Sn"}, "method": {"name": "r²SCAN", "program": "dft", "known_error": "In our tests its isomer shifts missed 27 measured ones by 0.12 mm/s on average, and its splittings were typically a quarter off, and too large for tin(II)."}, "notes": ["The parameters are for atoms at rest. Velocities are for the γ ray of 23.87 keV. The splitting has the sign of eQVzz, for the excited level's tabulated quadrupole moment Q of −132 mb (Stone, IAEA, INDC(NDS)-0833, 2021). A site's number counts its element's sites in the structure's order.", "The isomer shift is against CaSnO₃ or SnO₂, from the density at the nucleus by a straight line that is fitted to the measured shifts of 27 sites. How well it ranks similar crystals hasn't been tested.", "Spin–orbit coupling is left out, which can move the gradients at and beside Sn. In our tests it moved some heavy elements' by next to nothing, and Bi's in Bi₂Se₃ by over half."], "structure": {"cell": {"a": 13.404, "b": 4.518, "c": 7.245, "beta": 96.36}, "sites": [["Ba", "4i", 0.349, 0, 0.2701], ["Ga", "4i", 0.0627, 0, 0.3794], ["Sn", "2a", 0, 0, 0], ["Sn", "4i", 0.3591, 0, 0.774]], "relaxed_in": "r²SCAN", "starting_structure": "a calculated one from the Alexandria database"}, "values": {"sites": {"Sn1": {"isomer_shift_mm_per_s": 2.3, "quadrupole_splitting_mm_per_s": 1.88, "Vzz_1e21_V_per_m2": -22.6, "asymmetry": 0.08, "Vzz_axis": "at 52° to its shortest bond (to Ga)"}, "Sn2": {"isomer_shift_mm_per_s": 2.21, "quadrupole_splitting_mm_per_s": 0.98, "Vzz_1e21_V_per_m2": -10.9, "asymmetry": 0.7, "Vzz_axis": "at 55° to its shortest bond (to Ga)"}}, "mean_isomer_shift_mm_per_s": 2.24}, "ground_state": {"method": "r²SCAN", "program": "dft", "energy_above_hull_meV_per_atom": 64, "magnetic_order": "none"}, "notes_on_the_results": {"notes": ["By Löwdin's projections, Sn1's valence shell holds 1.40 s and 2.53 p electrons, of which the p orbital along the axis of Vzz holds 1.02 electrons, and the two across it 0.75 each on average; Sn2's valence shell holds 1.39 s and 2.70 p electrons, of which the p orbital along the axis of Vzz holds 1.00 electrons, and the two across it 0.85 each on average. These counts move charge from anions to cations, so they compare only between sites with like neighbours, and to about 0.03 electron. In our tests such counts followed large changes of a gradient, but not always those of about 10%. In a few test crystals an s electron was worth about +3.6 mm/s of shift, and a p electron −0.4."]}, "run_times": {"this_property": ["r²SCAN single point with electric field gradients, 2 runs (7 atoms): 15 s (972 k-points) and 27 s (1,944 k-points) on 16 vCPUs (AMD EPYC).", "r²SCAN single point (7 atoms, 480 k-points): 18 s on 16 vCPUs (AMD EPYC).", "Together these used 16 vCPU-minutes."]}}